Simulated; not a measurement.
{"formula": "KCaCl3", "space_group": "Cmcm", "property": "refractive index and optical absorption", "method": {"name": "r²SCAN+rVV10 by independent particles, moved to HSE06's gap, without excitons, local fields, phonons or spin–orbit coupling", "program": "dft", "known_error": "In our tests on 54 crystals with direct gaps over 1.2 eV, it missed the refractive index measured below the gap by 3% on average, while Abbe numbers were about a quarter too high, and absorption near the edge was often only half the measured."}, "notes": ["The onsets rest on HSE06's gap, which is too narrow in such halides, and leave out excitons, which lower a real edge and so take back part of that error. In our tests on five, that gap lay from 1.5 eV under the measured edge of absorption to 0.3 above it.", "Coordinates of k are in the reciprocal axes of the conventional cell.", "The remaining notes are on the crystal's structure and ground state.", "The gap of a halide in r²SCAN+rVV10 is typically 25 to 35% too narrow, by our tests."], "structure": {"cell": {"a": 4.028, "b": 13.212, "c": 10.106}, "sites": [["K", "4c", 0, 0.2529, 0.25], ["Ca", "4a", 0, 0, 0], ["Cl", "4c", 0, 0.9298, 0.25], ["Cl", "8f", 0, 0.3651, 0.5556]], "relaxed_in": "r²SCAN+rVV10", "starting_structure": "a calculated one from the Alexandria database"}, "values": {"refractive_index_at_long_wavelengths": 1.64, "electronic_permittivity": 2.7, "refractive_index_at_589_nm": 1.66, "refractive_index_at_589_nm_by_polarisation": {"along a": 1.67, "along b": 1.66, "along c": 1.66}, "birefringence_at_long_wavelengths": 0.008, "birefringence_at_589_nm": 0.009, "abbe_number": 50, "onset_of_direct_absorption_at_1_per_μm_eV": 7.1, "onset_above_band_gap_eV": 0.23, "onset_of_direct_absorption_at_10_per_μm_eV": 7.65, "direct_absorption_at_589_nm_per_μm": 0, "efficiency_of_an_ideal_solar_cell_0.5_μm_thick_by_direct_absorption_percent": 0.0}, "measured": ["Measured on KCaCl3 (chlorocalcite, Pnma): refractive index 1.568 (at 589 nm, mean index, very low birefringence).", "Measured on KCaCl3 (chlorocalcite, Pnma): size of the birefringence 0.01 (at 589 nm)."], "ground_state": {"method": "r²SCAN+rVV10", "program": "dft", "energy_above_hull_meV_per_atom": 0, "magnetic_order": "none"}, "notes_on_the_results": {"notes": ["Every transition is moved up by 0.93 eV, which makes the least direct gap 6.94 eV, as in HSE06. The band gap in HSE06 is 6.87 eV, and without phonons nothing is absorbed between the two.", "The transition across r²SCAN+rVV10's least direct gap, at the zone-boundary point k = (0, 1, 0), is weak: its Kane energy 2|p|²/m is 0.09 eV, as a mean over polarisations (0.27 along a, 0.00 along b and 0.01 along c). That is summed over the 2 transitions within about 0.03 eV of the lowest. The first transition at that point whose mean Kane energy is 1 eV or more lies 0.68 eV higher.", "Some polarisation reaches 1 per μm at 7.07 eV, and at 7.20 eV all of them do, a spread of 0.13 eV. By axis, it is first reached at 7.07 eV along a, 7.20 eV along b and 7.09 eV along c.", "Up to 14 eV, the mean ε₂, smoothed by 0.1 eV, has peaks of 4.3 at 8.4 eV, 4.5 at 10.1 eV and 2.6 at 12.1 eV."]}, "run_times": {"this_property": ["HSE06 single point with band energies (10 atoms, 24 k-points, bands at 3 k-points): 10 s on 16 vCPUs (Intel Xeon).", "r²SCAN+rVV10 single point with independent-particle optics (10 atoms, 80 k-points, 40-point k-mesh for the optics, 103 bands, k·p interpolation between the k-points): 79 s on 4 vCPUs (Intel Xeon).", "r²SCAN+rVV10 single point with independent-particle optics (10 atoms, 80 k-points, 1 k-point for the optics, 41 empty bands): 42 s on 4 vCPUs (Intel Xeon).", "Together these used 11 vCPU-minutes."]}}